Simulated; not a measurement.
{"formula": "BiMgO3", "space_group": "R-3", "property": "spin–orbit splittings at the band edges", "method": {"name": "r²SCAN with spin–orbit coupling", "program": "dft", "known_error": "In our tests on 11 semiconductors with no atom heavier than tellurium, r²SCAN's split-off energies were typically 5% under the measured ones (in Carrier and Wei, arXiv:cond-mat/0403409), while its gaps are usually too narrow, and its spin splittings have had only one test against measurement (Sakano et al., arXiv:1205.3005)."}, "notes": ["The bands, and so the gap, were made self-consistent with spin–orbit coupling, with no atom moved.", "The crystal has an inversion, which with time reversal keeps every level twofold, so no band's spins are split.", "Coordinates of k are in the reciprocal axes of the conventional cell.", "The remaining notes are on the crystal's structure and ground state.", "The gap in r²SCAN is typically 20 to 30% too narrow, by our tests."], "caution": "The crystal's structure or ground state is in some doubt; see the notes after the results.", "structure": {"cell": {"a": 5.568, "c": 15.047}, "sites": [["Bi", "3a", 0, 0, 0], ["Bi", "3b", 0, 0, 0.5], ["Mg", "6c", 0, 0, 0.1986], ["O", "18f", 0.0157, 0.2981, 0.9088]], "relaxed_in": "r²SCAN", "starting_structure": "a guess, made by putting other elements into another crystal's structure, and relaxing or resizing it with learned potentials"}, "values": {"r²SCAN_gap_without_the_coupling_eV": 1.19, "r²SCAN_gap_with_the_coupling_eV": 1.14, "valence_top_at": "near k = (0.38, −0.33, 1.33)", "conduction_bottom_at": "zone-boundary point k = (0.5, 0, 0.5)", "valence_spin_splitting_meV": 0, "valence_spin_splitting_coefficient_α_eV_Å": 0, "conduction_spin_splitting_meV": 0, "conduction_spin_splitting_coefficient_α_eV_Å": 0}, "ground_state": {"method": "r²SCAN", "program": "dft", "energy_above_hull_meV_per_atom": 99, "magnetic_order": "none"}, "notes_on_the_results": {"notes": ["Without the coupling, neither edge is a threefold level that lies clear of the other bands, so no split-off energy is given.", "The remaining notes are on the crystal's structure and ground state.", "Learned potentials relaxed some other structures of this formula and put them higher, and DFT didn't calculate them, so one may still be lower."]}, "run_times": {"this_property": ["r²SCAN+SOC single point with band energies (10 atoms, 4×4×4 k-mesh, with a search for the band edges over many further k-points): 10 s on 16 vCPUs (AMD EPYC)."]}}